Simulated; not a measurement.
{"formula": "BaCuAmO2(BO3)", "space_group": "P4bm", "property": "relaxed structure and formation energy", "method": {"name": "r²SCAN", "program": "dft", "known_error": "On compounds of Pa to Cm in our tests, with or without rVV10, it missed over 50 measured formation enthalpies by 0.07 to 0.08 eV per atom and 147 volumes by 2.2% on average."}, "notes": ["DFT took every step of the relaxation. No distortion of lower symmetry was looked for, except any that an order of spins or orbitals brings, so the crystal may be unstable against one.", "The values with spin–orbit coupling rest on a further run, with no atom moved and the spins started along c. All the others leave it out. With Pa to Cm we haven't tested the coupling's effect on the formation energy against measurement, and it can differ much between functionals and between programs.", "The hull is built from a list of measured and predicted phases of these elements, in the same method. Most of those were relaxed by a learned potential and then loosely by DFT, which in a few left the potential's cell as it was.", "In our tests the cohesive energies of 22 transition metals missed by 0.4 eV per atom on average, and a compound carries its elements' errors in proportion.", "In our tests the cohesive energies of Th to Cm missed by up to 1 eV per atom.", "The density takes Am's mass number as 243.", "A label such as O1 counts that element's sites, in the structure's order.", "Our list of phases has no other structure of this formula, so none was compared.", "Nearly all the compounds of Am from which the hull is built are copies of like elements' compounds, so a missing competing phase is likelier than usual.", "r²SCAN binds monovalent Cu in oxides too weakly against divalent Cu and the metal, by about 0.1 eV for each Cu atom in our test against measurement. So it makes Cu₂O unstable against CuO and Cu, though the real one is stable.", "A partly filled 5f shell has several states in r²SCAN, and a calculation can end in one that is up to 0.1 eV per atom above the lowest, with another gap and another ranking of the magnetic orders. In our tests against measurement, r²SCAN bound trivalent americium too weakly, by about 0.8 eV for each Am atom, and tetravalent by 0.4. So it can make americium divalent where it really isn't.", "The moments on americium are the spins alone, without the orbital moment. In trivalent americium, the usual kind, the orbital moment cancels the spin, so americium may really have no moment.", "Americium has no stable isotope, so this crystal is radioactive.", "Its two gaps alone don't show whether spin–orbit coupling has inverted the bands.", "With spin–orbit coupling a gap in r²SCAN is usually too narrow, unless the bands are inverted, so it needn't be nearer the real one than the gap without.", "r²SCAN can choose the wrong magnetic order, or give one to a crystal that really has none."], "caution": "Some of these results are doubtful; see the notes after them.", "values": {"formation_energy_eV_per_atom": -2.58, "energy_above_hull_meV_per_atom": 35, "cohesive_energy_eV_per_atom": 5.76, "band_gap_eV": 0.19, "gap_is_direct": false, "least_direct_gap_eV": 0.27, "density_g_per_cm3": 7.84, "volume_Å3_per_atom": 12.58, "magnetic_order": "antiferromagnetic", "kind_of_order_is_decided_in_this_method": false, "net_moment_μB_per_formula_unit": 0.0, "formation_energy_with_spin_orbit_eV_per_atom": -2.597, "band_gap_with_spin_orbit_eV": 0.06, "dimensions_of_bonding": 3, "is_polar": true, "nearest_neighbours_Å": {"B–O": 1.38, "Cu–O": 1.94, "Am–O": 2.46, "Ba–O": 2.78}, "neighbours": {"Ba": "12 O (4 at 2.78, 4 at 2.92 and 4 at 3.21 Å) [distorted BaO₁₂ cuboctahedron]", "Cu": "5 O (2 at 1.94, 2 at 1.96 and 1 at 2.48 Å) [CuO₅ square pyramid]", "Am": "8 O (4 at 2.46 and 4 at 2.47 Å)", "B": "3 O at 1.38 Å", "O1": "1 B at 1.38 Å, 1 Cu at 2.48 Å (B–O–Cu 180°) and 4 Ba at 2.78 Å", "O2": "1 B at 1.38 Å, 2 Am at 2.47 Å and 2 Ba at 3.21 Å", "O3": "2 Cu at 1.94 and 1.96 Å (174° apart), 2 Am at 2.46 Å and 2 Ba at 2.92 Å"}, "shortest_distances_of_other_pairs_Å": {"Cu–Am": 3.19, "Ba–B": 3.29, "Ba–Cu": 3.44, "Ba–Am": 3.69, "Ba–Ba": 3.89, "Cu–Cu": 3.89, "Am–Am": 3.89}, "lowest_mixture_of_other_formulas": [{"formula": "Ba2Cu(BO3)2", "space_group": "Pnma", "share_of_atoms": 0.611, "formation_energy_eV_per_atom": -2.594, "structure_is_from": "the Materials Project"}, {"formula": "AmO2", "space_group": "Fm-3m", "share_of_atoms": 0.333, "formation_energy_eV_per_atom": -3.092}, {"formula": "Cu", "share_of_atoms": 0.056}], "energy_above_that_mixture_meV_per_atom": 35}, "structure": {"cell": {"a": 5.502, "c": 7.477}, "sites": [["Ba", "2a", 0, 0, 0], ["Cu", "2b", 0.5, 0, 0.2767], ["Am", "2a", 0, 0, 0.4934], ["B", "2b", 0.5, 0, 0.7599], ["O", "2b", 0.5, 0, 0.945], ["O", "4c", 0.1567, 0.6567, 0.6724], ["O", "4c", 0.251, 0.751, 0.2911]], "relaxed_in": "r²SCAN", "before_relaxation": {"source": "a guess, made by putting other elements into another crystal's structure, with its cell estimated from like compounds, by learned potentials and a fit to DFT's volumes", "space_group": "P4bm", "cell": {"a": 5.478, "c": 7.545}, "sites": [["Ba", "2a", 0, 0, 0], ["Cu", "2b", 0.5, 0, 0.2716], ["Am", "2a", 0, 0, 0.4923], ["B", "2b", 0.5, 0, 0.7515], ["O", "2b", 0.5, 0, 0.9337], ["O", "4c", 0.1552, 0.6552, 0.6637], ["O", "4c", 0.2524, 0.7524, 0.2866]]}}, "notes_on_the_results": {"notes": ["Through its 12 O, Ba shares faces with 4 Ba, 4 Cu and 2 Am, edges with 4 B, and corners with 4 Ba and 8 Am. Through its 5 O, Cu shares faces with 4 Ba, edges with 4 Am, and corners with 4 Cu (Cu–O–Cu 174°) and 1 B. Through its 8 O, Am shares faces with 2 Ba, edges with 4 Cu and 4 Am, and corners with 8 Ba and 4 B. Through its 3 O, B shares edges with 4 Ba, and corners with 1 Cu and 4 Am.", "The formation energy is relative to bcc Ba, fcc Cu, distorted double hcp Am (antiferromagnetic in r²SCAN, unlike the real metal), α-rhombohedral B and O₂ molecules.", "The relaxed crystal is itself among the listed phases, one built by analogy with a form of BaNdCuBO₅.", "The magnetic order is undecided, since the states that were compared may fill their orbitals differently.", "The band gap is indirect, from R to M. The least direct gap lies at M. r²SCAN puts the filled 5f levels of americium too high and the empty ones too low, so the real gap may be much wider than r²SCAN's, as it was by 1.5 to 2 eV in our tests of three dioxides."]}, "run_times": {"relaxation_and_ground_state": ["r²SCAN single point, 14 runs (18 atoms, spin-polarised): from 63 s (36 k-points) to 2.5 min (64 k-points, light settings) on 4 vCPUs (Intel Xeon), summing to 26 min.", "r²SCAN single point, 22 runs (spin-polarised): from 36 s (36 atoms, 50 k-points, light settings) to 6.1 min (36 atoms, 48 k-points, light settings) on 16 vCPUs (Intel Xeon), summing to 43 min.", "r²SCAN relaxation, 5 runs (spin-polarised): from 4.9 min (18 atoms, 96 k-points, 8 steps) to 13 min (18 atoms, 245 k-points, 14 steps) on 16 vCPUs (Intel Xeon), summing to 35 min.", "r²SCAN single point with band energies, 3 runs (18 atoms, spin-polarised): from 86 s (60 k-points, bands at 15 k-points) to 3.0 min (200 k-points, bands at 188 k-points) on 16 vCPUs (Intel Xeon), summing to 7.0 min.", "r²SCAN+SOC single point with band energies, 2 runs (18 atoms, 60 k-points): 4.0 min (bands at 15 k-points) and 27 min (with a search for the band edges over many further k-points) on 16 vCPUs (Intel Xeon).", "Together these used 33 vCPU-hours."]}}